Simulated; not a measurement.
{"formula": "RbNaPtP2", "space_group": "Cmcm", "property": "elastic stiffness", "method": {"name": "r²SCAN, from the stresses under strains of about 1% with the atoms relaxed, at 0 K", "program": "dft", "known_error": "In our tests of r²SCAN on semiconductors and insulators without moments, the bulk modulus was typically 6% from the measured one (167 crystals), and the shear modulus 4%, mostly too high (57)."}, "notes": ["The constants are the independent ones, in Voigt's notation, with x along a and y in the plane of a and b.", "The first three moduli are a polycrystal's, as Hill's means of Reuss's and Voigt's bounds, and they give the sound speeds and the Debye temperature. The hydrostatic bulk modulus is a single crystal's, in the limit of zero pressure. The minimum conductivity is Cahill's estimate of what vibrations alone would carry in the same solid fully disordered, at high temperature, and isn't the crystal's.", "An elastically stable crystal can still have unstable vibrations.", "The values leave out spin–orbit coupling."], "values": {"bulk_modulus_GPa": 31.2, "shear_modulus_GPa": 16.8, "young_modulus_GPa": 42.7, "poisson_ratio": 0.27, "elastically_stable": true, "elastic_constants_GPa": {"C11": 60.3, "C12": 21.9, "C13": 9.4, "C22": 65.9, "C23": 32.1, "C33": 42.6, "C44": 22.2, "C55": 12.3, "C66": 19.7}, "density_g_per_cm3": 5.05, "hydrostatic_bulk_modulus_GPa": 29.5, "bulk_modulus_bounds_GPa": [29.5, 32.8], "shear_modulus_bounds_GPa": [15.7, 17.9], "universal_anisotropy_index": 0.81, "bulk_over_shear_modulus": 1.86, "young_moduli_along_x_y_z_GPa": [53.0, 37.9, 26.9], "linear_compressibilities_along_x_y_z_per_TPa": [13.1, 1.27, 19.6], "longitudinal_sound_speed_km_per_s": 3.26, "transverse_sound_speed_km_per_s": 1.82, "mean_sound_speed_km_per_s": 2.03, "debye_temperature_K": 209, "minimum_lattice_thermal_conductivity_W_per_m_K": 0.46}, "structure": {"cell": {"a": 6.456, "b": 12.278, "c": 6.067}, "sites": [["Rb", "4c", 0, 0.402, 0.25], ["Na", "4c", 0, 0.7908, 0.25], ["Pt", "4a", 0, 0, 0], ["P", "8g", 0.1689, 0.123, 0.25]], "relaxed_in": "r²SCAN", "starting_structure": "a calculated one, made by putting other elements into a structure from the Materials Project or the Crystallography Open Database and relaxing it with the learned potential PET-OMat"}, "ground_state": {"method": "r²SCAN", "program": "dft", "energy_above_hull_meV_per_atom": 33, "magnetic_order": "none"}, "notes_on_the_results": {"notes": ["The remaining notes are on the crystal's structure and ground state.", "At its size, the gap in r²SCAN is typically 20 to 40% too narrow, by our tests, and can be under half the real one."]}, "run_times": {"this_property": ["r²SCAN relaxation in a fixed cell for the elastic constants, 7 runs (10 atoms, 240 k-points): from 4 s (1 step) to 33 s (5 steps) on 16 vCPUs, summing to 2.1 min."]}}